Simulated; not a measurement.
{"material": "Hf0.5Zr0.5O2 with W on 6.25% of the cation sites and compensating vacancies on 3.12% of the cation sites, stress-free", "wanted": "its permittivity, stiffness and piezoelectric constants", "series": ["Fluorite oxides with 2 W on cation sites and 1 cation vacancy, in a cell of 32 formula units, stress-free: the host changes", "Hf0.5Zr0.5O2 with 2n W on cation sites and n cation vacancies, in a cell of 32 formula units, stress-free: the number n changes"], "method": "Plane-wave PAW DFT in our DFT code, at 0 K, in a neutral periodic cell of 32 formula units, Zr15Hf14W2O64, with a smooth cutoff centred at 570 eV (510 in HSE06). Structures were searched with the learned potential PET-MAD, and relaxed on the forces of r²SCAN+rVV10. The cations are in one fixed quasi-random arrangement. Vacancies and guest anions are on the lowest sites that a search of each stress-free phase found. The search for the tetragonal phase leans against forms in which Hf and Zr lose their eighth bond, so such a form can lie lower. The cell's edges are relaxed and its angles held, but for the monoclinic one. Values in r²SCAN, PBEsol, LDA and HSE06 are each relaxed again in that functional, on its own lattice. Gaps are between the last filled and the first empty level on four k-points that include Γ, after a search for lower electronic states. Optical permittivities and Born charges are by perturbation theory, on k-points that our DFT code refines. The ions' harmonic response, the stiffness and the Berry phases are by finite differences on the k-point (¼, ¼, ¼), and in HSE06 on those four points.", "definitions": "Permittivities are relative and at fixed strain, stiffnesses are at fixed field, and piezoelectric constants are the proper ones. All are those of one domain, with no part from moving walls, hopping defects or a change of phase. Axes 1, 2 and 3 are x, y and z, which lie along or near each cell's a, b and c. In the polar phase a is the long axis, and c points along the polarisation as counted from the fluorite structure. The tetragonal phase has a cell like the fluorite's, and its fourfold axis is that of its largest shift, which is usually a. d33f is along c, with the plane across it clamped. A mean is a third of the trace. The effective polar frequency is that at which one vibration with all the Born charges' strength would give the ions' part of the permittivity. The shifts are means along axis 3, for a field or a strain along it, and linearity is tested only there. Coordinations are Hoppe's effective ones.", "known_errors": ["Mean errors of r²SCAN+rVV10 against measurements at room temperature, with marks that were set beforehand: monoclinic and polar fluorites' static permittivity, 17% on 4 values (mark 25%); bulk yttria-stabilised zirconia's static permittivity, 21% on 4 values (mark 20%) and 44% on 1 change with doping, which misses; doped tetragonal and cubic films' static permittivity, 41% on 6 values (mark 25%), which misses; yttria-stabilised zirconia's optical permittivity, 9% on 1 value (mark 10%).", "For HfO2 and its alloys alone, the sizes were off by these amounts: static permittivity −31 to +145% (8 values).", "For ZrO2 and its alloys alone, the sizes were off by these amounts: static permittivity −11 to +27% (6 values); optical permittivity +9% (1 value).", "Laboratories differ by up to about half on these permittivities. Stiffnesses, piezoelectric constants, strained films and uncompensated vacancies weren't checked against measurements.", "Against denser k-meshes, in one or two doped cells, the semilocal permittivities, stiffnesses and e33 moved by 0.2% at most, and the shears' e by under 2%, but the one k-point splits tetragonal HfO2's two equal principal values by up to 6%.", "In 16 polar cells VASP, along our DFT code's patterns of shifts, differed on average by 2.9% in the ions' part of ε33, 3.7% in e33 and 0.6% in C33.", "In 3 doped hafnias, the standard deviation between two or three quasi-random arrangements was 0 to 2% in the monoclinic phase's mean static permittivity, 1 to 5% in the polar one's, 18 to 39% in the tetragonal one's and 7 to 43% in e33.", "In 5 doped zirconias, the standard deviation between two or three quasi-random arrangements was 0 to 1% in the monoclinic phase's mean static permittivity, 1 to 10% in the polar one's, 2 to 7% in the tetragonal one's and 3 to 32% in e33."], "doubts": ["Some of these results are doubtful; see the notes after them."], "phases": {"polar orthorhombic (Pca2₁)": {"mean_static_permittivity": {"r²SCAN+rVV10": 24.1, "r²SCAN": 25.7, "PBEsol": 25.2, "LDA": 23.3, "HSE06": 25.1}, "static_permittivity_11_22_33": {"r²SCAN+rVV10": [21.6, 24.8, 26.0], "r²SCAN": [22.2, 26.3, 28.5], "PBEsol": [22.9, 26.6, 26.2], "LDA": [21.4, 24.8, 23.6], "HSE06": [21.4, 25.6, 28.3]}, "mean_optical_permittivity": {"r²SCAN+rVV10": 5.0, "r²SCAN": 4.96, "PBEsol": 5.45, "LDA": 5.47, "HSE06": 4.6}, "e33_C_per_m2": {"r²SCAN+rVV10": -1.71, "r²SCAN": -1.84, "PBEsol": -1.51, "LDA": -1.53, "HSE06": -1.88}, "e31_C_per_m2": {"r²SCAN+rVV10": -2.35, "r²SCAN": -3.18, "PBEsol": -2.06, "LDA": -1.43, "HSE06": -3.21}, "e32_C_per_m2": {"r²SCAN+rVV10": -1.76, "r²SCAN": -2.17, "PBEsol": -1.57, "LDA": -1.34, "HSE06": -2.26}, "e15_C_per_m2": {"r²SCAN+rVV10": -0.34, "r²SCAN": -0.46, "PBEsol": -0.3, "LDA": -0.19, "HSE06": -0.47}, "e24_C_per_m2": {"r²SCAN+rVV10": 0.55, "r²SCAN": 0.47, "PBEsol": 0.61, "LDA": 0.64, "HSE06": 0.34}, "d33_pm_per_V": {"r²SCAN+rVV10": -3.0, "r²SCAN": -2.9, "PBEsol": -2.6, "LDA": -3.1, "HSE06": -3.0}, "d31_pm_per_V": {"r²SCAN+rVV10": -6.1, "r²SCAN": -11.8, "PBEsol": -5.0, "LDA": -2.2, "HSE06": -11.9}, "d32_pm_per_V": {"r²SCAN+rVV10": -2.0, "r²SCAN": -2.7, "PBEsol": -1.9, "LDA": -1.7, "HSE06": -3.2}, "d15_pm_per_V": {"r²SCAN+rVV10": -4.4, "r²SCAN": -7.3, "PBEsol": -3.9, "LDA": -2.1, "HSE06": -7.2}, "d24_pm_per_V": {"r²SCAN+rVV10": 6.4, "r²SCAN": 5.4, "PBEsol": 7.6, "LDA": 7.4, "HSE06": 3.5}, "d33f_pm_per_V": {"r²SCAN+rVV10": -5.18, "r²SCAN": -5.85, "PBEsol": -4.67, "LDA": -4.46, "HSE06": -5.95}, "C11_C22_C33_GPa": {"r²SCAN+rVV10": [325, 358, 343], "r²SCAN": [268, 345, 339], "PBEsol": [323, 345, 332], "LDA": [376, 367, 347], "HSE06": [264, 348, 346]}, "C23_C13_C12_GPa": {"r²SCAN+rVV10": [115, 89, 125], "r²SCAN": [106, 68, 97], "PBEsol": [114, 94, 128], "LDA": [126, 117, 154], "HSE06": [104, 64, 91]}, "C44_C55_C66_GPa": {"r²SCAN+rVV10": [85, 83, 122], "r²SCAN": [79, 73, 113], "PBEsol": [79, 80, 116], "LDA": [86, 92, 128], "HSE06": [78, 73, 112]}, "Hill_bulk_and_shear_moduli_GPa": {"r²SCAN+rVV10": [186, 102], "r²SCAN": [161, 95], "PBEsol": [185, 98], "LDA": [209, 106], "HSE06": [159, 96]}, "gap_eV": {"r²SCAN+rVV10": 2.85, "r²SCAN": 2.84, "PBEsol": 2.48, "LDA": 2.47, "HSE06": 3.99}, "lattice_constants_A": {"r²SCAN+rVV10": [5.254, 5.018, 5.051], "r²SCAN": [5.277, 5.031, 5.069], "PBEsol": [5.245, 5.014, 5.045], "LDA": [5.197, 4.976, 5.0], "HSE06": [5.273, 5.027, 5.063]}, "what_explains_them_in_r²SCAN+rVV10": {"volume_per_cation_site_A3": 33.29, "density_g_per_cm3": 8.197, "by_element": {"W": {"coordination": 5.7, "bond_A": 1.934, "bader_charge_e": 3.13, "mean_born_charge_e": 6.73, "shift_against_O_pm_per_MV_per_cm": 1.01, "shift_against_O_pm_per_percent_of_strain": -1.48}, "Hf": {"coordination": 6.7, "bond_A": 2.129, "bader_charge_e": 2.73, "mean_born_charge_e": 5.3, "shift_against_O_pm_per_MV_per_cm": 0.77, "shift_against_O_pm_per_percent_of_strain": -1.06}, "Zr": {"coordination": 6.6, "bond_A": 2.139, "bader_charge_e": 2.69, "mean_born_charge_e": 5.34, "shift_against_O_pm_per_MV_per_cm": 0.89, "shift_against_O_pm_per_percent_of_strain": -1.2}, "O": {"coordination": 3.2, "bond_A": 2.112, "bader_charge_e": -1.32, "mean_born_charge_e": -2.62}}, "largest_shear_stress_that_the_held_shape_leaves_GPa": 0.4, "anions'_mean_polar_shift_A": 0.299, "vacancies'_and_guest_anions'_sites": [{"what": "cation vacancy", "bonded_sites": ["O", "O", "O", "O", "O", "O", "O"], "nearest_dopant_A": 3.5}], "effective_polar_frequency_per_cm": 303, "ions'_part_of_the_permittivity_33": {"linear": 21.1, "between fields of ±1 MV/cm": 21.1}, "with_the_ions_clamped": {"e33_C_per_m2": 0.59, "C33_GPa": 432}, "ions'_part_of_e33_C_per_m2": {"linear": -2.3, "between strains of ±0.5%": -2.3}}}, "tetragonal (P4₂/nmc)": {"mean_static_permittivity": {"r²SCAN+rVV10": 37.7, "r²SCAN": 44.9, "PBEsol": 33.3, "LDA": 36.9, "HSE06": 33.3}, "static_permittivity's_principal_values": {"r²SCAN+rVV10": [23.0, 36.9, 53.3], "r²SCAN": [24.8, 38.8, 71.1], "PBEsol": [23.2, 34.7, 42.1], "LDA": [24.0, 39.5, 47.3], "HSE06": [22.5, 35.5, 42.1]}, "mean_optical_permittivity": {"r²SCAN+rVV10": 4.93, "r²SCAN": 4.9, "PBEsol": 5.37, "LDA": 5.41, "HSE06": 4.56}, "Hill_bulk_and_shear_moduli_GPa": {"r²SCAN+rVV10": [175, 53]}, "gap_eV": {"r²SCAN+rVV10": 3.32, "r²SCAN": 3.38, "PBEsol": 2.97, "LDA": 2.87, "HSE06": 4.54}, "lattice_constants_A": {"r²SCAN+rVV10": [5.216, 5.069, 5.078], "r²SCAN": [5.242, 5.082, 5.089], "PBEsol": [5.2, 5.068, 5.077], "LDA": [5.144, 5.023, 5.032], "HSE06": [5.228, 5.077, 5.084]}, "share_of_Hf_and_Zr_with_eight_bonds_of_those_that_vacancies_allow": {"r²SCAN+rVV10": 0.62, "r²SCAN": 0.48, "PBEsol": 0.45, "LDA": 0.62, "HSE06": 0.48}, "what_explains_them_in_r²SCAN+rVV10": {"volume_per_cation_site_A3": 33.56, "density_g_per_cm3": 8.13, "by_element": {"W": {"coordination": 5.0, "bond_A": 1.868, "bader_charge_e": 3.12, "mean_born_charge_e": 6.58, "shift_against_O_pm_per_MV_per_cm": 1.04}, "Hf": {"coordination": 6.6, "bond_A": 2.129, "bader_charge_e": 2.74, "mean_born_charge_e": 5.3, "shift_against_O_pm_per_MV_per_cm": 1.43}, "Zr": {"coordination": 6.5, "bond_A": 2.138, "bader_charge_e": 2.69, "mean_born_charge_e": 5.38, "shift_against_O_pm_per_MV_per_cm": 1.45}, "O": {"coordination": 3.0, "bond_A": 2.103, "bader_charge_e": -1.33, "mean_born_charge_e": -2.63}}, "largest_shear_stress_that_the_held_shape_leaves_GPa": 0.7, "anions'_mean_tetragonal_shift_along_a_b_c_A": [0.3, 0.02, 0.07], "vacancies'_and_guest_anions'_sites": [{"what": "cation vacancy", "bonded_sites": ["O", "O", "O", "O", "O", "O", "O", "O"], "nearest_dopant_A": 3.6}], "effective_polar_frequency_per_cm": 230, "ions'_part_of_the_permittivity_33": {"linear": 33.9, "between fields of ±1 MV/cm": 34.1}}}, "monoclinic (P2₁/c)": {"mean_static_permittivity": {"r²SCAN+rVV10": 19.6, "r²SCAN": 20.1, "PBEsol": 20.6, "LDA": 19.4, "HSE06": 19.4}, "static_permittivity's_principal_values": {"r²SCAN+rVV10": [15.9, 20.9, 22.0], "r²SCAN": [16.3, 21.3, 22.6], "PBEsol": [16.7, 21.7, 23.2], "LDA": [15.8, 20.6, 21.9], "HSE06": [16.0, 20.2, 21.8]}, "mean_optical_permittivity": {"r²SCAN+rVV10": 4.84, "r²SCAN": 4.8, "PBEsol": 5.25, "LDA": 5.28, "HSE06": 4.46}, "Hill_bulk_and_shear_moduli_GPa": {"r²SCAN+rVV10": [168, 91]}, "gap_eV": {"r²SCAN+rVV10": 2.86, "r²SCAN": 2.84, "PBEsol": 2.5, "LDA": 2.49, "HSE06": 3.95}, "lattice_constants_A": {"r²SCAN+rVV10": [5.273, 5.102, 5.184], "r²SCAN": [5.314, 5.129, 5.178], "PBEsol": [5.282, 5.107, 5.171], "LDA": [5.224, 5.06, 5.139], "HSE06": [5.316, 5.133, 5.16]}, "what_explains_them_in_r²SCAN+rVV10": {"angles_deg": [90.0, 90.0, 99.4], "volume_per_cation_site_A3": 34.39, "density_g_per_cm3": 7.935, "by_element": {"W": {"coordination": 6.1, "bond_A": 1.96, "bader_charge_e": 3.13, "mean_born_charge_e": 6.69, "shift_against_O_pm_per_MV_per_cm": 0.63}, "Hf": {"coordination": 6.7, "bond_A": 2.123, "bader_charge_e": 2.72, "mean_born_charge_e": 5.22, "shift_against_O_pm_per_MV_per_cm": 0.56}, "Zr": {"coordination": 6.6, "bond_A": 2.135, "bader_charge_e": 2.68, "mean_born_charge_e": 5.3, "shift_against_O_pm_per_MV_per_cm": 0.57}, "O": {"coordination": 3.3, "bond_A": 2.114, "bader_charge_e": -1.32, "mean_born_charge_e": -2.59}}, "largest_shear_stress_that_the_held_shape_leaves_GPa": 0.5, "vacancies'_and_guest_anions'_sites": [{"what": "cation vacancy", "bonded_sites": ["O", "O", "O", "O", "O", "O", "O"], "nearest_dopant_A": 3.4}], "effective_polar_frequency_per_cm": 340, "ions'_part_of_the_permittivity_33": {"linear": 16.0, "between fields of ±1 MV/cm": 16.0}}}}, "changes": {"from": "Hf0.5Zr0.5O2, stress-free", "the polar phase's mean static permittivity": {"r²SCAN+rVV10": 1.2, "r²SCAN": 2.1, "PBEsol": 1.0, "LDA": 0.6, "HSE06": 2.4, "methods_agree_on_the_sign": "yes"}, "the polar phase's e33, in C/m²": {"r²SCAN+rVV10": -0.19, "r²SCAN": -0.47, "PBEsol": -0.07, "LDA": 0.08, "HSE06": -0.53, "methods_agree_on_the_sign": "no"}, "the polar phase's d33 with its plane clamped, in pm/V": {"r²SCAN+rVV10": -1.3, "r²SCAN": -2.37, "PBEsol": -0.85, "LDA": -0.3, "HSE06": -2.63, "methods_agree_on_the_sign": "yes"}, "the tetragonal phase's mean static permittivity": {"r²SCAN+rVV10": -22.5, "r²SCAN": -32.4, "PBEsol": -30.1, "LDA": -9.3, "HSE06": -29.6, "methods_agree_on_the_sign": "yes"}, "the monoclinic phase's mean static permittivity": {"r²SCAN+rVV10": 1.1, "r²SCAN": 1.3, "PBEsol": 1.2, "LDA": 0.9, "HSE06": 1.3, "methods_agree_on_the_sign": "yes"}}, "r²SCAN+rVV10_structure_of_the_polar_phase": {"cell_A": [[10.509, 0.0, 0.0], [0.0, 10.036, 0.0], [0.0, 0.0, 10.102]], "fractional_positions": {"W": "0.9774 0.9976 0.9907; 0.7710 0.4834 0.7515", "Hf": "0.9830 0.9958 0.4925; 0.0200 0.7569 0.2491; 0.9874 0.4858 0.5121; 0.7351 0.7587 0.4992; 0.7369 0.2630 0.5062; 0.5091 0.7575 0.7434; 0.5167 0.7580 0.2502; 0.4834 0.4907 0.0009; 0.4808 0.4958 0.4992; 0.5163 0.2596 0.7506; 0.2688 0.9912 0.2447; 0.2335 0.7570 0.9988; 0.2325 0.7633 0.4991; 0.2351 0.2581 0.9910", "Zr": "0.0130 0.7587 0.7448; 0.9911 0.4812 0.9994; 0.0211 0.2551 0.2670; 0.7634 0.9902 0.7466; 0.7637 0.9922 0.2504; 0.7363 0.7534 0.0015; 0.7715 0.4914 0.2541; 0.7329 0.2593 0.0035; 0.4852 0.9891 0.9966; 0.4834 0.9945 0.4996; 0.5158 0.2614 0.2536; 0.2630 0.9993 0.7504; 0.2625 0.4894 0.7515; 0.2642 0.4898 0.2484; 0.2294 0.2641 0.5036", "O": "0.8621 0.8473 0.8702; 0.8805 0.8575 0.6210; 0.8669 0.8523 0.3696; 0.8958 0.8618 0.1127; 0.9301 0.5821 0.8073; 0.8146 0.5917 0.5825; 0.9351 0.5908 0.3266; 0.8221 0.5910 0.0752; 0.8487 0.3777 0.8823; 0.8689 0.3655 0.6347; 0.8712 0.3550 0.3829; 0.8860 0.3435 0.1275; 0.9350 0.0778 0.8389; 0.8165 0.0902 0.5679; 0.9337 0.0799 0.3043; 0.8169 0.0795 0.0584; 0.6147 0.8802 0.8712; 0.6323 0.8950 0.6231; 0.6174 0.8941 0.3746; 0.6381 0.8898 0.1233; 0.6893 0.6398 0.8077; 0.5662 0.6641 0.5649; 0.6848 0.6598 0.3198; 0.5684 0.6580 0.0676; 0.6197 0.3977 0.8720; 0.6373 0.4063 0.6341; 0.6194 0.3958 0.3816; 0.6339 0.3964 0.1262; 0.6880 0.1615 0.8187; 0.5672 0.1681 0.5679; 0.6894 0.1638 0.3197; 0.5697 0.1582 0.0704; 0.3613 0.8566 0.8735; 0.3823 0.8561 0.6227; 0.3681 0.8554 0.3735; 0.3870 0.8521 0.1230; 0.4353 0.5911 0.8212; 0.3187 0.5967 0.5658; 0.4356 0.5883 0.3159; 0.3167 0.5882 0.0658; 0.3754 0.3498 0.8768; 0.3877 0.3605 0.6279; 0.3674 0.3572 0.3772; 0.3849 0.3555 0.1251; 0.4439 0.0851 0.8127; 0.3147 0.0922 0.5671; 0.4392 0.0875 0.3162; 0.3192 0.0870 0.0635; 0.1028 0.8966 0.8848; 0.1279 0.9036 0.6254; 0.1182 0.8980 0.3727; 0.1379 0.8901 0.1242; 0.1827 0.6703 0.8130; 0.0646 0.6657 0.5636; 0.1872 0.6652 0.3160; 0.0686 0.6532 0.0707; 0.1351 0.4130 0.8871; 0.1375 0.4056 0.6207; 0.1193 0.4053 0.3753; 0.1306 0.3781 0.1282; 0.1945 0.1603 0.8225; 0.0572 0.1753 0.5056; 0.1965 0.1670 0.2988; 0.0626 0.1359 0.0628"}}, "notes_on_the_results": {"doubts": ["In every method the tetragonal cell has distorted with the cell's own period, and only 45 to 62% of the Hf and Zr that could have eight bonds keep them. That can halve its permittivity."]}, "run_times": ["one phase's search with PET-MAD, and its r²SCAN+rVV10 relaxations in our DFT code, 3 runs (95 atoms): 338 to 1,142 s each on 4 vCPUs (AMD EPYC).", "one phase's search with PET-MAD, and its r²SCAN+rVV10 relaxations in our DFT code, 3 runs (95 atoms): 306 to 989 s each on 8 vCPUs (AMD EPYC, Intel Xeon).", "r²SCAN+rVV10 relaxations and responses to fields and strains, for 3 phases, in our DFT code (95 atoms): 2,850 s on 16 vCPUs (AMD EPYC).", "the phases relaxed again in r²SCAN, in our DFT code, with steps from PET-MAD (95 atoms): 178 s on 8 vCPUs (AMD EPYC).", "r²SCAN relaxations and responses to fields and strains, for 3 phases, in our DFT code (95 atoms): 1,500 s on 16 vCPUs (AMD EPYC).", "the phases relaxed again in PBEsol, in our DFT code, with steps from PET-MAD (95 atoms): 124 s on 8 vCPUs (AMD EPYC).", "PBEsol relaxations and responses to fields and strains, for 3 phases, in our DFT code (95 atoms): 1,623 s on 16 vCPUs (AMD EPYC).", "the phases relaxed again in LDA, in our DFT code, with steps from PET-MAD (95 atoms): 107 s on 8 vCPUs (AMD EPYC).", "LDA relaxations and responses to fields and strains, for 3 phases, in our DFT code (95 atoms): 962 s on 16 vCPUs (AMD EPYC).", "HSE06 relaxations and responses to fields and strains, for 3 phases, in our DFT code (95 atoms): 508 s on one H200."]}